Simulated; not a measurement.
{"formula": "ScIn2NpO8", "space_group": "Cmmm", "property": "spin–orbit splittings at the band edges", "method": {"name": "r²SCAN with spin–orbit coupling", "program": "dft", "known_error": "In our tests on 11 semiconductors with no atom heavier than tellurium, r²SCAN's split-off energies were typically 5% under the measured ones (in Carrier and Wei, arXiv:cond-mat/0403409), while its gaps are usually too narrow, and its spin splittings have had only one test against measurement (Sakano et al., arXiv:1205.3005)."}, "notes": ["The bands, and so the gap, were made self-consistent with spin–orbit coupling, with no atom moved.", "The crystal has an inversion, which with time reversal keeps every level twofold, so no band's spins are split.", "Coordinates of k are in the reciprocal axes of the conventional cell.", "The remaining notes are on the crystal's structure and ground state.", "Where empty 5f levels set the gap, that in r²SCAN can be far narrower than a hybrid functional's, and we haven't tested it against measurement.", "With spin–orbit coupling a gap in r²SCAN is usually too narrow, so it needn't be nearer the real one than the gap without."], "structure": {"cell": {"a": 6.836, "b": 7.04, "c": 6.559}, "sites": [["Sc", "2a", 0, 0, 0], ["In", "4l", 0, 0.5, 0.2394], ["Np", "2d", 0, 0, 0.5], ["O", "4g", 0.2968, 0, 0], ["O", "4h", 0.3004, 0, 0.5], ["O", "8n", 0, 0.1821, 0.2669]], "relaxed_in": "r²SCAN", "starting_structure": "a calculated one from the Alexandria database"}, "values": {"r²SCAN_gap_without_the_coupling_eV": 0.67, "r²SCAN_gap_with_the_coupling_eV": 0.56, "valence_top_at": "Γ", "conduction_bottom_at": "zone-boundary point k = (0, 0, 0.5)", "valence_spin_splitting_meV": 0, "valence_spin_splitting_coefficient_α_eV_Å": 0, "conduction_spin_splitting_meV": 0, "conduction_spin_splitting_coefficient_α_eV_Å": 0}, "ground_state": {"method": "r²SCAN", "program": "dft", "energy_above_hull_meV_per_atom": 70, "magnetic_order": "none"}, "notes_on_the_results": {"notes": ["Without the coupling, neither edge is a threefold level that lies clear of the other bands, so no split-off energy is given."]}, "run_times": {"this_property": ["r²SCAN+SOC single point with band energies (12 atoms, 96 k-points, with a search for the band edges over many further k-points): 2.0 min on 16 vCPUs (Intel Xeon)."]}}